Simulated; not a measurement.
{"series": "Hf0.5Zr0.5O2 with 2n Al on cation sites and n anion vacancies, in a cell of 32 formula units, stress-free", "what_changes": "the number n", "about": "These values are gathered from the members' own records, and the series may have further members that aren't given here. A pair of members is compared in the methods that have both. The methods disagree on it if two put it in opposite orders, each by more than any stated margin, and it's otherwise too close to tell if one is within that margin. Signs are counted likewise. A percentage is null where the mean size is within the margin. Agreement between methods doesn't show that they're right.", "quantities": [{"quantity": "the monoclinic (P2₁/c) phase's energy over the polar phase's, in meV per formula unit", "methods_and_checks": ["DFT, from structures that the learned potential PET-MAD proposed. Each semilocal functional has its own relaxations, and any other method is a single point on those of r²SCAN+rVV10. The nearest checks against measurements follow, for r²SCAN+rVV10. The tetragonal phase's energy over the monoclinic's at 0 K, against the heats of that change in hot HfO2 and ZrO2: 28% too high on 2 values (mark 30%); the change is 98% off. This missed our marks. Whether the dopants with which one lab found a high remanent polarisation (Y, La, Sr, Ba, Nd, Sm and Er) favour polar over monoclinic HfO2, at 6.25%, more than those with a low one (Al, Ga, In, Mg, Co and Ni): 42 of 42 pairs go the right way. This met our marks. The order within either group wasn't tested. Which way HfO2's phases move with more Y, Sr, Ba, Mg or Ce, against experiment: 5 of 6 go the right way. This met our marks. The wrong one is Mg's."], "members": [{"member": "n = 0 (Hf16Zr16O64)", "r²SCAN+rVV10": -38.9, "r²SCAN": -55.7, "PBEsol": -56.4, "LDA": -44.2, "HSE06": -65.6}, {"member": "n = 1 (Hf15Zr15Al2O63)", "r²SCAN+rVV10": -33.3, "r²SCAN": -50.0, "PBEsol": -50.6, "LDA": -37.4, "HSE06": -62.3}, {"member": "n = 2 (Hf14Zr14Al4O62)", "note": "The polar phase isn't kept in r²SCAN and LDA. Its own record lists a doubt. The cell that is listed as the polar phase is strongly distorted, and lies 25% of the way to the tetragonal phase. Of two searches for the stress-free polar phase, before any neutral vacancy was added, the less distorted cell was kept, which lay 25% of the way to another phase or variant. The other, at 27%, was 28 meV per formula unit lower in r²SCAN+rVV10.", "PBEsol": -63.6, "HSE06": -71.1}, {"member": "n = 3 (Hf13Zr13Al6O61)", "note": "Its own record lists a doubt. In r²SCAN, the monoclinic phase distorted past our own limits for counting it as that phase.", "PBEsol": -72.3, "LDA": -67.0, "HSE06": -82.9}]}, {"quantity": "the tetragonal (P4₂/nmc) phase's energy over the polar phase's, in meV per formula unit", "methods_and_checks": ["DFT, from structures that the learned potential PET-MAD proposed. Each semilocal functional has its own relaxations, and any other method is a single point on those of r²SCAN+rVV10. The nearest checks against measurements follow, for r²SCAN+rVV10. The tetragonal phase's energy over the monoclinic's at 0 K, against the heats of that change in hot HfO2 and ZrO2: 28% too high on 2 values (mark 30%); the change is 98% off. This missed our marks. Whether the dopants with which one lab found a high remanent polarisation (Y, La, Sr, Ba, Nd, Sm and Er) favour polar over monoclinic HfO2, at 6.25%, more than those with a low one (Al, Ga, In, Mg, Co and Ni): 42 of 42 pairs go the right way. This met our marks. The order within either group wasn't tested. Which way HfO2's phases move with more Y, Sr, Ba, Mg or Ce, against experiment: 5 of 6 go the right way. This met our marks. The wrong one is Mg's."], "members": [{"member": "n = 0 (Hf16Zr16O64)", "r²SCAN+rVV10": 53.9, "r²SCAN": 56.4, "PBEsol": 50.5, "LDA": 39.2, "HSE06": 54.2}, {"member": "n = 1 (Hf15Zr15Al2O63)", "note": "Its own record lists a doubt. Of the Hf and Zr that could have eight bonds in the tetragonal cell, fewer keep them in r²SCAN (50%) than in r²SCAN+rVV10 (80%). So that cell has distorted there, and part of the difference between the functionals is one of structure.", "r²SCAN+rVV10": 13.8, "PBEsol": 15.1, "LDA": 5.5, "HSE06": 16.6}, {"member": "n = 2 (Hf14Zr14Al4O62)", "note": "The polar phase isn't kept in r²SCAN and LDA. Its own record lists a doubt. The cell that is listed as the polar phase is strongly distorted, and lies 25% of the way to the tetragonal phase. Of two searches for the stress-free polar phase, before any neutral vacancy was added, the less distorted cell was kept, which lay 25% of the way to another phase or variant. The other, at 27%, was 28 meV per formula unit lower in r²SCAN+rVV10. The cell that is listed as tetragonal is so only on average. It has distorted with the cell's own period, and only 38% of the Hf and Zr that could have eight bonds keep them. An undistorted tetragonal phase would lie higher.", "PBEsol": -54.0, "HSE06": -57.8}, {"member": "n = 3 (Hf13Zr13Al6O61)", "note": "Its own record lists a doubt. The cell that is listed as tetragonal is so only on average. It has distorted with the cell's own period, and only 49% of the Hf and Zr that could have eight bonds keep them. An undistorted tetragonal phase would lie higher.", "r²SCAN": -69.6, "PBEsol": -65.9, "LDA": -73.7, "HSE06": -69.9}]}, {"quantity": "the polar phase's gap, in eV", "methods_and_checks": ["DFT, from structures that the learned potential PET-MAD proposed. Each semilocal functional has its own relaxations, and any other method is a single point on those of r²SCAN+rVV10. The gap counts a defect's level. The nearest checks against measurements follow. The HSE06 gap, against a film of Hf0.5Zr0.5O2: 6% too high on 1 value (mark 10%). This met our marks."], "members": [{"member": "n = 0 (Hf16Zr16O64)", "r²SCAN+rVV10": 4.58, "r²SCAN": 4.58, "PBEsol": 4.03, "LDA": 4.05, "HSE06": 5.72}, {"member": "n = 1 (Hf15Zr15Al2O63)", "r²SCAN+rVV10": 4.05, "r²SCAN": 4.07, "PBEsol": 3.6, "LDA": 3.61, "HSE06": 5.17}, {"member": "n = 2 (Hf14Zr14Al4O62)", "note": "The polar phase isn't kept in r²SCAN and LDA. Its own record lists a doubt. The cell that is listed as the polar phase is strongly distorted, and lies 25% of the way to the tetragonal phase. Of two searches for the stress-free polar phase, before any neutral vacancy was added, the less distorted cell was kept, which lay 25% of the way to another phase or variant. The other, at 27%, was 28 meV per formula unit lower in r²SCAN+rVV10.", "r²SCAN+rVV10": 3.83, "PBEsol": 3.38, "HSE06": 4.94}, {"member": "n = 3 (Hf13Zr13Al6O61)", "r²SCAN+rVV10": 4.32, "r²SCAN": 4.33, "PBEsol": 3.83, "LDA": 3.83, "HSE06": 5.47}], "agreement": {"margin": 0.03, "all methods": {"on_each_member's_sign": {"agree": 4, "disagree": 0}, "on_each_pair's_order": {"agree": 6, "disagree": 0}}, "PBEsol against r²SCAN+rVV10": {"on_each_member's_sign": {"agree": 4, "disagree": 0}, "on_each_pair's_order": {"agree": 6, "disagree": 0}, "mean_difference": -0.485, "mean_absolute_difference_as_percent_of_the_mean_size": 11.6, "mean_absolute_difference_in_changes_between_members_as_percent_of_their_mean_size": 13.5}, "HSE06 against r²SCAN+rVV10": {"on_each_member's_sign": {"agree": 4, "disagree": 0}, "on_each_pair's_order": {"agree": 6, "disagree": 0}, "mean_difference": 1.13, "mean_absolute_difference_as_percent_of_the_mean_size": 26.9, "mean_absolute_difference_in_changes_between_members_as_percent_of_their_mean_size": 5.6}, "r²SCAN against r²SCAN+rVV10": {"on_each_member's_sign": {"agree": 3, "disagree": 0}, "on_each_pair's_order": {"agree": 3, "disagree": 0}, "mean_difference": 0.01, "mean_absolute_difference_as_percent_of_the_mean_size": 0.2, "mean_absolute_difference_in_changes_between_members_as_percent_of_their_mean_size": 3.8}, "LDA against r²SCAN+rVV10": {"on_each_member's_sign": {"agree": 3, "disagree": 0}, "on_each_pair's_order": {"agree": 3, "disagree": 0}, "mean_difference": -0.487, "mean_absolute_difference_as_percent_of_the_mean_size": 11.3, "mean_absolute_difference_in_changes_between_members_as_percent_of_their_mean_size": 17.0}}}, {"quantity": "the barrier to uniform reversal by the tetragonal structure, in meV per formula unit", "methods_and_checks": ["DFT, from structures that the learned potential PET-MAD proposed. Each semilocal functional has its own relaxations, and any other method is a single point on those of r²SCAN+rVV10. A barrier is its top over the starting state, so it leaves out the larger climb from any lower structure on the way. Barriers have no measured values. The nearest checks against measurements follow, for r²SCAN+rVV10. The steepest slope of a uniform reversal's energy against its polarisation, on the route where it's least, against the coercive fields along c of (111) HfO2 films with Ce, Y or Zr: 7.7 times as large on 5 values (mark 50%). This missed our marks. Films switch by nuclei and moving walls."], "members": [{"member": "n = 0 (Hf16Zr16O64)", "r²SCAN+rVV10": 62.2, "r²SCAN": 61.1, "PBEsol": 59.2, "LDA": 56.9, "HSE06": 59.4}, {"member": "n = 1 (Hf15Zr15Al2O63)", "r²SCAN+rVV10": 49.2, "r²SCAN": 45.8, "PBEsol": 45.9, "LDA": 48.1, "HSE06": 44.7}, {"member": "n = 2 (Hf14Zr14Al4O62)", "note": "No value, as the reversed state relaxed to a structure nearer to the tetragonal phase."}, {"member": "n = 3 (Hf13Zr13Al6O61)", "note": "No value, as the reversed state relaxed to a structure nearer to the tetragonal phase."}], "agreement": {"margin": 2.0, "all methods": {"on_each_member's_sign": {"agree": 2, "disagree": 0}, "on_each_pair's_order": {"agree": 1, "disagree": 0}}, "r²SCAN against r²SCAN+rVV10": {"on_each_member's_sign": {"agree": 2, "disagree": 0}, "on_each_pair's_order": {"agree": 1, "disagree": 0}, "mean_difference": -2.25, "mean_absolute_difference_as_percent_of_the_mean_size": 4.0, "mean_absolute_difference_in_changes_between_members_as_percent_of_their_mean_size": 17.7}, "PBEsol against r²SCAN+rVV10": {"on_each_member's_sign": {"agree": 2, "disagree": 0}, "on_each_pair's_order": {"agree": 1, "disagree": 0}, "mean_difference": -3.15, "mean_absolute_difference_as_percent_of_the_mean_size": 5.7, "mean_absolute_difference_in_changes_between_members_as_percent_of_their_mean_size": 2.3}, "LDA against r²SCAN+rVV10": {"on_each_member's_sign": {"agree": 2, "disagree": 0}, "on_each_pair's_order": {"agree": 1, "disagree": 0}, "mean_difference": -3.2, "mean_absolute_difference_as_percent_of_the_mean_size": 5.7, "mean_absolute_difference_in_changes_between_members_as_percent_of_their_mean_size": 32.3}, "HSE06 against r²SCAN+rVV10": {"on_each_member's_sign": {"agree": 2, "disagree": 0}, "on_each_pair's_order": {"agree": 1, "disagree": 0}, "mean_difference": -3.65, "mean_absolute_difference_as_percent_of_the_mean_size": 6.6, "mean_absolute_difference_in_changes_between_members_as_percent_of_their_mean_size": 13.1}}}, {"quantity": "the barrier to uniform reversal across the cation planes, in meV per formula unit", "methods_and_checks": ["DFT, from structures that the learned potential PET-MAD proposed. Each semilocal functional has its own relaxations, and any other method is a single point on those of r²SCAN+rVV10. A barrier is its top over the starting state, so it leaves out the larger climb from any lower structure on the way. Barriers have no measured values. The nearest checks against measurements follow, for r²SCAN+rVV10. The steepest slope of a uniform reversal's energy against its polarisation, on the route where it's least, against the coercive fields along c of (111) HfO2 films with Ce, Y or Zr: 7.7 times as large on 5 values (mark 50%). This missed our marks. Films switch by nuclei and moving walls."], "members": [{"member": "n = 0 (Hf16Zr16O64)", "r²SCAN+rVV10": 148.2, "r²SCAN": 161.8, "PBEsol": 152.4, "LDA": 148.3, "HSE06": 181.5}, {"member": "n = 1 (Hf15Zr15Al2O63)", "r²SCAN+rVV10": 141.4, "r²SCAN": 154.7, "PBEsol": 140.3, "LDA": 136.0, "HSE06": 170.8}, {"member": "n = 2 (Hf14Zr14Al4O62)", "note": "No value, as the reversed state relaxed to a structure nearer to the tetragonal phase."}, {"member": "n = 3 (Hf13Zr13Al6O61)", "note": "No value, as the reversed state distorted past our own limits for counting it as that phase, or changed its variant."}], "agreement": {"margin": 2.0, "all methods": {"on_each_member's_sign": {"agree": 2, "disagree": 0}, "on_each_pair's_order": {"agree": 1, "disagree": 0}}, "r²SCAN against r²SCAN+rVV10": {"on_each_member's_sign": {"agree": 2, "disagree": 0}, "on_each_pair's_order": {"agree": 1, "disagree": 0}, "mean_difference": 13.5, "mean_absolute_difference_as_percent_of_the_mean_size": 9.3, "mean_absolute_difference_in_changes_between_members_as_percent_of_their_mean_size": 4.4}, "PBEsol against r²SCAN+rVV10": {"on_each_member's_sign": {"agree": 2, "disagree": 0}, "on_each_pair's_order": {"agree": 1, "disagree": 0}, "mean_difference": 1.55, "mean_absolute_difference_as_percent_of_the_mean_size": 1.8, "mean_absolute_difference_in_changes_between_members_as_percent_of_their_mean_size": 77.9}, "LDA against r²SCAN+rVV10": {"on_each_member's_sign": {"agree": 2, "disagree": 0}, "on_each_pair's_order": {"agree": 1, "disagree": 0}, "mean_difference": -2.65, "mean_absolute_difference_as_percent_of_the_mean_size": 1.9, "mean_absolute_difference_in_changes_between_members_as_percent_of_their_mean_size": 80.9}, "HSE06 against r²SCAN+rVV10": {"on_each_member's_sign": {"agree": 2, "disagree": 0}, "on_each_pair's_order": {"agree": 1, "disagree": 0}, "mean_difference": 31.4, "mean_absolute_difference_as_percent_of_the_mean_size": 21.7, "mean_absolute_difference_in_changes_between_members_as_percent_of_their_mean_size": 57.4}}}, {"quantity": "the barrier on the lowest free path found, in meV per formula unit", "methods_and_checks": ["DFT, from structures that the learned potential PET-MAD proposed. Each semilocal functional has its own relaxations, and any other method is a single point on those of r²SCAN+rVV10. A barrier is its top over the starting state, so it leaves out the larger climb from any lower structure on the way. On a free path the rows of atoms needn't reverse in step, so its barrier depends on the cell's size. The main method is r²SCAN+rVV10. The other methods have only the saddle that is highest in the main one. Barriers have no measured values. The nearest checks against measurements follow, for r²SCAN+rVV10. The steepest slope of a uniform reversal's energy against its polarisation, on the route where it's least, against the coercive fields along c of (111) HfO2 films with Ce, Y or Zr: 7.7 times as large on 5 values (mark 50%). This missed our marks. Films switch by nuclei and moving walls."], "members": [{"member": "n = 0 (Hf16Zr16O64)", "r²SCAN+rVV10": 56.8, "r²SCAN": 61.4, "PBEsol": 56.3, "LDA": 55.9}, {"member": "n = 1 (Hf15Zr15Al2O63)", "r²SCAN+rVV10": 30.4, "r²SCAN": 28.5, "PBEsol": 30.3, "LDA": 31.4, "HSE06": 27.5}, {"member": "n = 2 (Hf14Zr14Al4O62)", "note": "No value, for a reason that its own record gives."}, {"member": "n = 3 (Hf13Zr13Al6O61)", "note": "No value, for a reason that its own record gives."}]}, {"quantity": "the polarisation that reverses by the tetragonal structure, in μC/cm²", "methods_and_checks": ["DFT, from structures that the learned potential PET-MAD proposed. Each semilocal functional has its own relaxations, and any other method is a single point on those of r²SCAN+rVV10. The nearest checks against measurements follow, for r²SCAN+rVV10. The polarisation by the tetragonal route, against spontaneous ones inferred from Y-doped HfO2 films: 12% off on 3 values (mark 20%). This met our marks. That polarisation, against √3 times the remanent one of (111) HfO2 films with Ce, Y or Zr: 2.1 times as large on 5 values (mark 20%); the changes are 46% off; 2 of 2 go the right way. This missed our marks. A remanent value counts only the part of a film that is polar and switches."], "members": [{"member": "n = 0 (Hf16Zr16O64)", "r²SCAN+rVV10": 53.8, "r²SCAN": 52.0, "PBEsol": 54.5, "LDA": 56.7}, {"member": "n = 1 (Hf15Zr15Al2O63)", "r²SCAN+rVV10": 43.1, "r²SCAN": 40.6, "PBEsol": 44.4, "LDA": 47.0}, {"member": "n = 2 (Hf14Zr14Al4O62)", "note": "No value, as the reversed state relaxed to a structure nearer to the tetragonal phase."}, {"member": "n = 3 (Hf13Zr13Al6O61)", "note": "No value, as the reversed state relaxed to a structure nearer to the tetragonal phase."}], "agreement": {"margin": 0.3, "all methods": {"on_each_member's_sign": {"agree": 2, "disagree": 0}, "on_each_pair's_order": {"agree": 1, "disagree": 0}}, "r²SCAN against r²SCAN+rVV10": {"on_each_member's_sign": {"agree": 2, "disagree": 0}, "on_each_pair's_order": {"agree": 1, "disagree": 0}, "mean_difference": -2.15, "mean_absolute_difference_as_percent_of_the_mean_size": 4.4, "mean_absolute_difference_in_changes_between_members_as_percent_of_their_mean_size": 6.5}, "PBEsol against r²SCAN+rVV10": {"on_each_member's_sign": {"agree": 2, "disagree": 0}, "on_each_pair's_order": {"agree": 1, "disagree": 0}, "mean_difference": 1.0, "mean_absolute_difference_as_percent_of_the_mean_size": 2.1, "mean_absolute_difference_in_changes_between_members_as_percent_of_their_mean_size": 5.6}, "LDA against r²SCAN+rVV10": {"on_each_member's_sign": {"agree": 2, "disagree": 0}, "on_each_pair's_order": {"agree": 1, "disagree": 0}, "mean_difference": 3.4, "mean_absolute_difference_as_percent_of_the_mean_size": 7.0, "mean_absolute_difference_in_changes_between_members_as_percent_of_their_mean_size": 9.3}}}, {"quantity": "the polarisation that reverses across the cation planes, in μC/cm²", "methods_and_checks": ["DFT, from structures that the learned potential PET-MAD proposed. Each semilocal functional has its own relaxations, and any other method is a single point on those of r²SCAN+rVV10. The nearest checks against measurements follow, for r²SCAN+rVV10. The polarisation by the tetragonal route, against spontaneous ones inferred from Y-doped HfO2 films: 12% off on 3 values (mark 20%). This met our marks. That polarisation, against √3 times the remanent one of (111) HfO2 films with Ce, Y or Zr: 2.1 times as large on 5 values (mark 20%); the changes are 46% off; 2 of 2 go the right way. This missed our marks. A remanent value counts only the part of a film that is polar and switches."], "members": [{"member": "n = 0 (Hf16Zr16O64)", "r²SCAN+rVV10": 67.3, "r²SCAN": 68.5, "PBEsol": 67.0, "LDA": 66.7}, {"member": "n = 1 (Hf15Zr15Al2O63)", "r²SCAN+rVV10": 72.8, "r²SCAN": 74.4, "PBEsol": 71.6, "LDA": 71.3}, {"member": "n = 2 (Hf14Zr14Al4O62)", "note": "No value, as the reversed state relaxed to a structure nearer to the tetragonal phase."}, {"member": "n = 3 (Hf13Zr13Al6O61)", "note": "No value, as the reversed state distorted past our own limits for counting it as that phase, or changed its variant."}], "agreement": {"margin": 0.3, "all methods": {"on_each_member's_sign": {"agree": 2, "disagree": 0}, "on_each_pair's_order": {"agree": 1, "disagree": 0}}, "r²SCAN against r²SCAN+rVV10": {"on_each_member's_sign": {"agree": 2, "disagree": 0}, "on_each_pair's_order": {"agree": 1, "disagree": 0}, "mean_difference": 1.4, "mean_absolute_difference_as_percent_of_the_mean_size": 2.0, "mean_absolute_difference_in_changes_between_members_as_percent_of_their_mean_size": 7.3}, "PBEsol against r²SCAN+rVV10": {"on_each_member's_sign": {"agree": 2, "disagree": 0}, "on_each_pair's_order": {"agree": 1, "disagree": 0}, "mean_difference": -0.75, "mean_absolute_difference_as_percent_of_the_mean_size": 1.1, "mean_absolute_difference_in_changes_between_members_as_percent_of_their_mean_size": 16.4}, "LDA against r²SCAN+rVV10": {"on_each_member's_sign": {"agree": 2, "disagree": 0}, "on_each_pair's_order": {"agree": 1, "disagree": 0}, "mean_difference": -1.05, "mean_absolute_difference_as_percent_of_the_mean_size": 1.5, "mean_absolute_difference_in_changes_between_members_as_percent_of_their_mean_size": 16.4}}}]}